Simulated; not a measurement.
{"formula": "SrGeTeO6", "space_group": "P-31c", "property": "refractive index and optical absorption", "method": {"name": "r²SCAN by independent particles, moved to HSE06's gap, without excitons, local fields, phonons or spin–orbit coupling", "program": "dft", "known_error": "In our tests on 54 crystals with direct gaps over 1.2 eV, it missed the refractive index measured below the gap by 3% on average, while Abbe numbers were about a quarter too high, and absorption near the edge was often only half the measured."}, "notes": ["If p, d or f levels of Te form a band edge, spin–orbit coupling mixes them, which can brighten a weak or forbidden transition, though not one that parity forbids, and can shrink the spread between polarisations.", "The remaining notes are on the crystal's structure and ground state.", "The gap in r²SCAN is typically 20 to 30% too narrow, by our tests."], "values": {"refractive_index_at_long_wavelengths": 1.78, "electronic_permittivity": 3.18, "refractive_index_at_589_nm": 1.8, "refractive_index_at_589_nm_by_polarisation": {"across c": 1.82, "along c": 1.77}, "birefringence_at_long_wavelengths": 0.045, "birefringence_at_589_nm": 0.048, "abbe_number": 51, "onset_of_direct_absorption_at_1_per_μm_eV": 5.52, "onset_above_band_gap_eV": 0.37, "onset_of_direct_absorption_at_10_per_μm_eV": 5.98, "direct_absorption_at_589_nm_per_μm": 0, "efficiency_of_an_ideal_solar_cell_0.5_μm_thick_by_direct_absorption_percent": 0.0}, "structure": {"cell": {"a": 5.079, "c": 10.883}, "sites": [["Sr", "2b", 0, 0, 0], ["Ge", "2c", "1/3", "2/3", 0.25], ["Te", "2d", "2/3", "1/3", 0.25], ["O", "12i", 0.0041, 0.3823, 0.1511]], "relaxed_in": "r²SCAN", "starting_structure": "a calculated one from the Alexandria database"}, "ground_state": {"method": "r²SCAN", "program": "dft", "energy_above_hull_meV_per_atom": 0, "magnetic_order": "none"}, "notes_on_the_results": {"notes": ["Every transition is moved up by 1.15 eV, which makes the least direct gap 5.26 eV, as in HSE06. The band gap in HSE06 is 5.14 eV, and without phonons nothing is absorbed between the two.", "The transition across r²SCAN's least direct gap, at Γ, is weak: its Kane energy 2|p|²/m is 0.02 eV, as a mean over polarisations (0.02 across c and 0.00 along c). That is summed over the 2 transitions within about 0.03 eV of the lowest. The first transition at that point whose mean Kane energy is 1 eV or more lies 0.48 eV higher.", "Some polarisation reaches 1 per μm at 5.49 eV, and at 5.62 eV all of them do, a spread of 0.13 eV. By axis, it is first reached at 5.49 eV across c and 5.62 eV along c.", "Up to 12 eV, the mean ε₂, smoothed, has peaks of 2.1 at 6.7 eV and 6.1 at 10.9 eV.", "The onsets share the error of HSE06's gap. In our tests on crystals other than halides to which it gave 4 to 6 eV, HSE06 missed 14 measured band gaps by 0.4 eV on average, nearly always too narrow, and 28 edges of absorption by as much, either way."]}, "run_times": {"this_property": ["HSE06 single point with band energies (18 atoms, 32 k-points, bands at 1 k-point): 20 s on 16 vCPUs (AMD EPYC).", "r²SCAN single point with independent-particle optics, 2 runs (18 atoms, 75 k-points): 17 s (1 k-point for the optics, 41 empty bands) and 3.9 min (63 empty bands) on 4 vCPUs (AMD EPYC).", "Together these used 22 vCPU-minutes."]}}